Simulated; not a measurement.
{"formula": "YTiGe", "space_group": "P4/nmm", "property": "surface energy and work function", "of": {"face": "(1 0 0)", "termination": "YTiGe, with YTiGe at 2.02 Å beneath it as cut"}, "method": {"name": "r²SCAN on a slab", "program": "dft", "known_error": "In our r²SCAN tests on four faces of Fe and Ni, work functions were 0.25 to 1.0 eV too low, and Fe's mean surface energy matched measurement; other magnets' are untested."}, "notes": ["The slab was started in the crystal's magnetic order, and no other was tried at the face.", "The surface stress is rough: in our test on one face of a metal, it went from 0.8 to 1.9 N/m with the mesh and the thickness.", "The moments are sizes, for each element's outermost atoms, however deep those lie. Each is within a sphere whose radius is about 0.4 of its atom's shortest bond, so a change in that bond at the face changes the value by that alone.", "The slab is bare and stoichiometric. A learned potential (PET-OMat) chose its cut and starting positions, from which r²SCAN relaxed it. A reconstruction may have been missed, and no other thickness was tried.", "The remaining notes are on the crystal's structure and ground state.", "r²SCAN can give a metal moments that are too large, or that the real one lacks, and can choose the wrong order."], "caution": "The crystal's structure or ground state is in some doubt; see the notes after the results.", "structure": {"origin_choice": 2, "cell": {"a": 4.044, "c": 7.738}, "sites": [["Y", "2c", 0.25, 0.25, 0.3481], ["Ti", "2a", 0.75, 0.25, 0], ["Ge", "2c", 0.25, 0.25, 0.7594]], "relaxed_in": "r²SCAN", "starting_structure": "a measured one from the Crystallography Open Database", "slab": {"atoms": 18, "thickness_A": 12.1, "surface_cell": {"a": 4.04, "b": 7.74, "gamma": 90.0}}}, "values": {"surface_energy_J_per_m2": 1.63, "work_function_eV": 3.49, "tensile_surface_stress_averaged_over_directions_N_per_m": 1.4, "outer_atoms_move_out_from_slab_middle_A": {"Y": -0.02, "Ti": -0.12, "Ge": -0.13}, "moment_within_spheres_of_topmost_atoms_μB": {"Ti": 0.92}, "their_moment_within_spheres_in_the_crystal_μB": {"Ti": 0.74}}, "ground_state": {"method": "r²SCAN", "program": "dft", "energy_above_hull_meV_per_atom": 0, "magnetic_order": "ferromagnetic", "kind_of_order_is_decided_in_this_method": false}, "notes_on_the_results": {"notes": ["The cut breaks 12.8 Y–Ge (2.98 Å), 6.4 Ti–Ge (2.75 Å), 6.4 Ti–Ti (2.86 Å), 6.4 Y–Ti (3.37 Å) and 6.4 Y–Y (3.70 Å) bonds per nm², for the two new faces together.", "The remaining notes are on the crystal's structure and ground state.", "The magnetic order is undecided, since the lowest states are too close to rank with confidence."]}, "run_times": {"this_property": ["The learned potential PET-OMat, first guess at the structure, which DFT may not use (6 atoms): 12 s on 4 vCPUs (AMD EPYC).", "The learned potential PET-OMat, screening and relaxations of candidate slabs, 3 runs (at most 96 atoms): from 24 s (1 face) to 51 s (12 faces) on 16 vCPUs, summing to 1.8 min.", "r²SCAN relaxation in a fixed cell, 4 runs (spin-polarised, cell with vacuum): from 15 s (12 atoms, 81 k-points, 4 steps) to 89 s (18 atoms, 45 k-points, 5 steps) on 16 vCPUs (AMD EPYC), summing to 3.3 min.", "r²SCAN single point, 7 runs (spin-polarised): from 14 s (6 atoms, 1,764 k-points) to 97 s (18 atoms, 98 k-points, cell with vacuum) on 16 vCPUs (AMD EPYC), summing to 5.1 min.", "Together these used 2.7 vCPU-hours.", "These runs were for 4 cuts of its faces together."]}}